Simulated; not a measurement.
{"formula": "FeNbN", "space_group": "P4/nmm", "property": "Bader charges", "method": {"name": "r²SCAN, with Bader's analysis of the density", "program": "our DFT code", "known_error": "In our tests on over 100 crystals, our DFT code's and VASP's mean charges of an element differed by 0.01 e in the median, and by about 0.3 e at most, in perchlorates, where our DFT code's match a calculation with all the electrons."}, "notes": ["A Bader charge is not an oxidation state: in a salt it's usually smaller, and in an alloy it also counts how the atoms share the space.", "Our own script averages the atoms' charges, and gives any maximum of the density on a bond between two like atoms of a non-metal or metalloid to those atoms.", "Electrons between the atoms, as in an electride, count as an atom's unless the density has a maximum there.", "The remaining notes are on the crystal's structure and ground state.", "r²SCAN can give a metal moments that are too large, or that the real one lacks, and can choose the wrong order.", "r²SCAN puts the magnetic metals Cr, Fe and Co too low in energy beside many of their compounds, so this crystal's energy above the hull may be too high."], "values": {"mean_charges_e": {"Fe": -0.03, "Nb": 1.72, "N": -1.69}, "mean_basin_volumes_Å3": {"Fe": 12.0, "Nb": 11.3, "N": 10.0}}, "structure": {"origin_choice": 2, "cell": {"a": 3.03, "c": 7.279}, "sites": [["Fe", "2c", 0.25, 0.25, 0.0849], ["Nb", "2c", 0.25, 0.25, 0.6794], ["N", "2c", 0.25, 0.25, 0.3659]], "relaxed_in": "r²SCAN", "starting_structure": "a calculated one from the Alexandria database"}, "ground_state": {"method": "r²SCAN", "program": "our DFT code", "energy_above_hull_meV_per_atom": 70, "magnetic_order": "ferromagnetic"}, "run_times": {"this_property": ["Our DFT code, r²SCAN single point with Bader charges (6 atoms, 1,296 k-points, spin-polarised): 43 s on 4 vCPUs (AMD EPYC)."]}}